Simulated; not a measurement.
{"formula": "CuRh(SO4)2", "space_group": "C2/m", "property": "surface energy and work function", "of": {"face": "(1 0 -1)", "termination": "3 O, with O at 0.18 Å beneath it as cut"}, "method": {"name": "r²SCAN on a slab", "program": "dft", "known_error": "In our r²SCAN tests on four faces of Fe and Ni, work functions were 0.25 to 1.0 eV too low, and Fe's mean surface energy matched measurement; other magnets' are untested."}, "notes": ["The slab was started in the crystal's magnetic order, and no other was tried at the face.", "The surface stress is rough: in our test on one face of a metal, it went from 0.8 to 1.9 N/m with the mesh and the thickness.", "The cut breaks 7.5 Cu–O (2.31 Å) and 3.8 Rh–O (2.04 Å) bonds per nm², for the two new faces together.", "The slab is bare and stoichiometric. A learned potential (PET-OMat) chose its cut and starting positions, from which r²SCAN relaxed it. A reconstruction may have been missed, and no other thickness was tried.", "The remaining notes are on the crystal's structure and ground state.", "r²SCAN binds monovalent Cu in oxides too weakly against divalent Cu and the metal, by about 0.1 eV for each Cu atom in our test against measurement. So it makes Cu₂O unstable against CuO and Cu, though the real one is stable.", "Without a U, r²SCAN can turn an insulating oxide or halide with moments into a metal.", "r²SCAN can give a metal moments that are too large, or that the real one lacks, and can choose the wrong order."], "caution": "Some of these results are doubtful; see the notes after them.", "structure": {"cell": {"a": 7.917, "b": 5.244, "c": 6.67, "beta": 92.64}, "sites": [["Cu", "2a", 0, 0, 0], ["Rh", "2c", 0, 0, 0.5], ["S", "4i", 0.3461, 0, 0.2664], ["O", "4i", 0.241, 0, 0.0817], ["O", "4i", 0.2524, 0, 0.4526], ["O", "8j", 0.0417, 0.268, 0.7323]], "relaxed_in": "r²SCAN", "starting_structure": "a calculated one, made by putting other elements into a structure from the Materials Project or the Crystallography Open Database and relaxing it with the learned potential PET-OMat", "slab": {"atoms": 48, "thickness_A": 10.4, "surface_cell": {"a": 5.24, "b": 10.11, "gamma": 90.0}}}, "values": {"surface_energy_J_per_m2": 0.36, "work_function_eV": 6.58, "tensile_surface_stress_averaged_over_directions_N_per_m": 1.9, "outer_atoms_move_out_from_slab_middle_A": {"O": {"least": -0.05, "greatest": 0.21}}}, "ground_state": {"method": "r²SCAN", "program": "dft", "energy_above_hull_meV_per_atom": 40, "magnetic_order": "ferrimagnetic", "kind_of_order_is_decided_in_this_method": false}, "notes_on_the_results": {"notes": ["The atoms of so soft a crystal can stay where the learned potential left them, with forces under the limit, so the outer atoms' moves are unsure."]}, "run_times": {"this_property": ["The learned potential PET-OMat, first guess at the structure, which DFT may not use (12 atoms): 12 s on 4 vCPUs (Intel Xeon).", "The learned potential PET-OMat, screening and relaxations of candidate slabs, 4 runs: from 1.9 min (at most 96 atoms, 1 face) to 8.4 min (at most 96 atoms, 12 faces) on 16 vCPUs, summing to 18 min.", "r²SCAN relaxation in a fixed cell, 4 runs (spin-polarised, cell with vacuum): from 1.9 min (48 atoms, 28 k-points, 7 steps) to 13 min (48 atoms, 40 k-points, 14 steps) on 16 vCPUs, summing to 27 min.", "r²SCAN single point, 5 runs (spin-polarised): from 82 s (12 atoms, 1,620 k-points) to 5.6 min (48 atoms, 84 k-points, cell with vacuum) on 16 vCPUs, summing to 14 min.", "r²SCAN single point (12 atoms, 1,650 k-points, spin-polarised): 5.4 min on 4 vCPUs (Intel Xeon).", "r²SCAN single point with band energies (48 atoms, 84 k-points, bands at 29 k-points, spin-polarised, cell with vacuum): 6.4 min on 16 vCPUs (Intel Xeon).", "Together these used 18 vCPU-hours.", "These runs were for 3 cuts of its faces together."]}}